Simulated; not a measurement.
{"formula": "K2Ag2ThTe4", "space_group": "C2/m", "property": "orbital make-up of the electronic states", "method": {"name": "r²SCAN+rVV10, with Löwdin's projections of the states", "program": "our DFT code", "known_error": "In our tests on 61 crystals, our DFT code and VASP agreed within 0.05 eV on a centre and 1 point on a share nine times in ten, but another choice of orbitals often changes a share by 10 to 60% of itself, and typically moves a centre by 0.1 eV, or by 0.3 for an early metal's d and 0.7 for a metal's p."}, "notes": ["Our DFT code projects the states on free atoms' orbitals, made orthogonal by Löwdin's method, and our own script averages over energy, so counts and shares are approximate.", "A shell's centre is the mean energy of the middle 80% of its filled states, over all its element's atoms, and its marks are the means around their 10% and 90% points. Its count includes its share of the bonds, so a formally empty shell has one too.", "Energies are from the valence-band top, and states are counted down to −12 eV, or −17 for K 3p, Th 6d, Te 5s and Te 5p. A shell may have gaps between its marks, so its centre is a mean and needn't be a level. Weight in a distant band can pull a mark far out, and the centre too.", "The shares of the highest filled and the lowest empty state are means over any states that are degenerate with them. Those within 0.3 eV can differ, since a flatter band nearby can outweigh that state.", "In reality the 5f states of Th are much changed by spin–orbit coupling and by correlation, which are left out, so their figures are only a rough guide.", "The rest of the states lies in shells that aren't named, such as most elements' outer s, or in no orbital, as between the atoms. Most metals' empty p shells aren't projected on, so their neighbours' counts and shares take in part of that weight.", "The d shell of Th is wide enough to take in part of the neighbours' states, so its weight in the filled states can be too high.", "The f shell of Th is empty in the free atom, so its count is mixed in from other states, and its weight in the filled states depends much on the projection.", "r²SCAN puts the empty f levels of Th too low, so their share of the lowest empty states can be too high.", "These states are calculated without spin–orbit coupling, which would split Te 5p, Th 5f and Th 6d.", "The remaining notes are on the crystal's structure and ground state.", "r²SCAN+rVV10 puts Cu's and Ag's filled d levels too high, so such a compound's gap is typically 0.6 to 1.1 eV too narrow, and can close."], "structure": {"cell": {"a": 16.289, "b": 4.507, "c": 8.445, "beta": 110.47}, "sites": [["K", "4i", 0.1345, 0, 0.5722], ["Ag", "4i", 0.3143, 0, 0.007], ["Th", "2a", 0, 0, 0], ["Te", "4i", 0.2012, 0, 0.2083], ["Te", "4i", 0.4859, 0, 0.2498]], "relaxed_in": "r²SCAN+rVV10", "starting_structure": "a calculated one from the Alexandria database"}, "values": {"filled_shells": {"K 3p": {"electrons_per_atom": 6.0, "centre_eV": -14.39, "lower_mark_eV": -14.5, "upper_mark_eV": -14.3}, "Ag 4d": {"electrons_per_atom": 9.9, "centre_eV": -4.19, "lower_mark_eV": -4.8, "upper_mark_eV": -2.6}, "Th 6d": {"electrons_per_atom": 2.4, "centre_eV": null, "lower_mark_eV": null, "upper_mark_eV": -1.5}, "Th 5f": {"electrons_per_atom": 0.6, "centre_eV": -1.44, "lower_mark_eV": -4.1, "upper_mark_eV": -0.6}, "Te 5s": {"electrons_per_atom": 1.8, "centre_eV": -10.83, "lower_mark_eV": -11.2, "upper_mark_eV": -9.0}, "Te 5p": {"electrons_per_atom": 4.7, "centre_eV": -2.29, "lower_mark_eV": -4.3, "upper_mark_eV": -0.9}}, "shares_within_0.3_eV_of_the_valence_band_top_percent": {"Te 5p": 74, "Ag 4d": 16, "Th 5f": 5, "Th 6d": 4, "the rest": 2}, "shares_within_0.3_eV_of_the_conduction_band_bottom_percent": {"Th 6d": 73, "Te 5p": 10, "Th 5f": 6, "Ag 4d": 1, "Te 5s": 1, "the rest": 10}, "shares_of_the_highest_filled_state_percent": {"Te 5p": 77, "Ag 4d": 15, "Th 5f": 7, "the rest": 1}, "shares_of_the_lowest_empty_state_percent": {"Th 6d": 81, "Te 5p": 7, "the rest": 11}}, "ground_state": {"method": "r²SCAN+rVV10", "program": "our DFT code", "energy_above_hull_meV_per_atom": 0, "magnetic_order": "none"}, "notes_on_the_results": {"notes": ["Part of Th 6d lies far down, among the s bands, which pull its lower mark down to −9.6 eV, and can pull its centre too, which comes out at −3.31 eV, so neither is given as a value.", "The highest energy at which K 3p holds most of the states is −14.34 eV, and the next band begins 2.75 eV above that."]}, "run_times": {"this_property": ["Our DFT code, r²SCAN+rVV10 single point with density of states (9 atoms, 196 k-points, 1,183-point k-mesh for the density of states): 55 s on 16 vCPUs (Intel Xeon)."]}}